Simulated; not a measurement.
{"formula": "Ca5Pd2Pt", "space_group": "I4/mcm", "property": "plasma frequency and Fermi velocity", "method": {"name": "r²SCAN", "program": "The DFT code and BoltzTraP2 26.3.1", "known_error": "In our tests on 28 metals, its plasma frequencies missed the measured ones by 13% in the median and were mostly too high, most of all in the magnets Fe and FeSn, at 1.7 and 2.6 times the measured."}, "notes": ["BoltzTraP2 interpolated the bands from 330 irreducible k-points. The sums over the Fermi surface are at 300 K, without spin–orbit coupling. The plasma frequency is Drude's, unscreened. All electrons are taken to have one mean free path λ, which isn't calculated. Correlations that make electrons heavier are left out."], "structure": {"cell": {"a": 7.551, "c": 14.318}, "sites": [["Ca", "4c", 0, 0, 0], ["Ca", "16l", 0.1734, 0.6734, 0.1445], ["Pd", "8h", 0.3747, 0.8747, 0], ["Pt", "4a", 0, 0, 0.25]], "relaxed_in": "r²SCAN", "starting_structure": "a calculated one from the Alexandria database"}, "values": {"plasma_frequency_eV": 2.36, "rms_fermi_velocity_1e5_m_per_s": 3.12, "resistivity_times_mean_free_path_1e-16_ohm_m2": 31.4, "lowest_plasma_frequency_eV": 2.17, "highest_plasma_frequency_eV": 2.71, "resistivity_times_mean_free_path_along_best_axis_1e-16_ohm_m2": 25.1, "resistivity_times_mean_free_path_along_worst_axis_1e-16_ohm_m2": 35.9}, "ground_state": {"method": "r²SCAN", "program": "dft", "energy_above_hull_meV_per_atom": 21, "magnetic_order": "none"}, "notes_on_the_results": {"notes": ["The plasma frequency is 2.17 eV in the ab plane and 2.71 along c, with a root mean square of 2.36. On their own k-mesh, these sums have 0.56 states per eV and atom at the Fermi level.", "The resistivity times λ is 35.9 × 10⁻¹⁶ Ω m² in the ab plane and 25.1 along c, with a harmonic mean of 31.4."]}, "run_times": {"this_property": ["r²SCAN single point with band energies, 7 runs (16 atoms, 147 k-points): from 5 s (bands at 27 k-points) to 1.9 min (bands at 320 k-points) on 16 vCPUs, summing to 4.2 min.", "BoltzTraP2, band interpolation and Boltzmann transport, 4 runs (16 atoms): from 2 s (8 bands, 66 irreducible k-points) to 5 s (8 bands, 330 irreducible k-points) on 4 vCPUs, summing to 14 s.", "Together these used 68 vCPU-minutes."]}}